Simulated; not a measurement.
{"formula": "WCoNi4", "space_group": "C2/m", "property": "orbital make-up of the electronic states", "method": {"name": "r²SCAN, with Löwdin's projections of the states", "program": "our DFT code", "known_error": "In our tests on 61 crystals, our DFT code and VASP agreed within 0.05 eV on a centre and 1 point on a share nine times in ten, but another choice of orbitals often changes a share by 10 to 60% of itself, and typically moves a centre by 0.1 eV, or by 0.3 for an early metal's d and 0.7 for a metal's p."}, "notes": ["Our DFT code projects the states on free atoms' orbitals, made orthogonal by Löwdin's method, and our own script averages over energy, so counts and shares are approximate.", "A shell's centre is the mean energy of the middle 80% of its filled states, over all its element's atoms, and its marks are the means around their 10% and 90% points. Its count includes its share of the bonds, so a formally empty shell has one too.", "Energies are from the Fermi level, and states are counted down to −12 eV, or −17 for W 5d. A shell may have gaps between its marks, so its centre is a mean and needn't be a level. Weight in a distant band can pull a mark far out, and the centre too.", "Densities of states are of both spins, and are converged to about 5%, except beside narrow peaks and in dips. Those at the Fermi level are averaged over about 0.1 eV, so beside a steep edge they take in its tail.", "The rest of the states lies in shells that aren't named, such as most elements' outer s, or in no orbital, as between the atoms. Most metals' empty p shells aren't projected on, so their neighbours' counts and shares take in part of that weight.", "These states are calculated without spin–orbit coupling, which would split W 5d.", "The remaining notes are on the crystal's structure and ground state.", "r²SCAN puts the magnetic metals Cr, Fe and Co too low in energy beside many of their compounds, so one that has been made can seem unstable, most of all where that element is among its competing phases.", "r²SCAN can give a metal moments that are too large, or that the real one lacks, and can choose the wrong order."], "values": {"filled_shells": {"W 5d": {"electrons_per_atom": 5.1, "centre_eV": -3.56, "lower_mark_eV": -5.5, "upper_mark_eV": -0.8}, "Co 3d": {"electrons_per_atom": 7.7, "centre_eV": -2.95, "lower_mark_eV": -4.9, "upper_mark_eV": -0.9}, "Ni 3d": {"electrons_per_atom": 8.8, "centre_eV": -2.3, "lower_mark_eV": -4.3, "upper_mark_eV": -0.8}}, "states_at_the_fermi_level_per_eV_per_atom": 0.61, "mean_states_per_eV_per_atom_in_ranges_from_the_fermi_level": {"−1.5 to 0 eV": 1.48, "−0.3 to 0 eV": 0.67, "0 to 0.3 eV": 0.63, "0 to 1.5 eV": 0.73}, "shares_at_the_fermi_level_percent": {"Ni 3d": 53, "Co 3d": 24, "W 5d": 15, "the rest": 8}, "states_at_the_fermi_level_per_eV_per_atom_of_its_element": {"W 5d": 0.54, "Co 3d": 0.86, "Ni 3d": 0.49}}, "structure": {"cell": {"a": 4.374, "b": 7.51, "c": 4.38, "beta": 109.07}, "sites": [["W", "2a", 0, 0, 0], ["Co", "2d", 0, 0.5, 0.5], ["Ni", "4g", 0, 0.335, 0], ["Ni", "4h", 0, 0.1681, 0.5]], "relaxed_in": "r²SCAN", "starting_structure": "a calculated one from the Alexandria database"}, "ground_state": {"method": "r²SCAN", "program": "our DFT code", "energy_above_hull_meV_per_atom": 60, "magnetic_order": "ferromagnetic"}, "notes_on_the_results": {"notes": ["Within 1.5 eV of the Fermi level the density of states, per eV and atom and averaged over about 0.1 eV, is highest (2.23) at −1.30 eV. Within 1.5 eV of the Fermi level it is lowest (0.52) at +1.20 eV."]}, "run_times": {"this_property": ["Our DFT code, r²SCAN single point with density of states (6 atoms, 900 k-points, 5,184-point k-mesh for the density of states, spin-polarised): 81 s on 16 vCPUs (AMD EPYC)."]}}